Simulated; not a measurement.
{"formula": "MnFeRh4Ga2", "space_group": "P4/mmm", "property": "orbital make-up of the electronic states", "method": {"name": "r²SCAN, with Löwdin's projections of the states", "program": "our DFT code", "known_error": "In our tests on 61 crystals, our DFT code and VASP agreed within 0.05 eV on a centre and 1 point on a share nine times in ten, but another choice of orbitals often changes a share by 10 to 60% of itself, and typically moves a centre by 0.1 eV, or by 0.3 for an early metal's d and 0.7 for a metal's p."}, "notes": ["Our DFT code projects the states on free atoms' orbitals, made orthogonal by Löwdin's method, and our own script averages over energy, so counts and shares are approximate.", "A shell's centre is the mean energy of the middle 80% of its filled states, over all its element's atoms, and its marks are the means around their 10% and 90% points. Its count includes its share of the bonds, so a formally empty shell has one too.", "Energies are from the Fermi level, and states are counted down to −12 eV, or −17 for Ga 4s and Ga 4p. A shell may have gaps between its marks, so its centre is a mean and needn't be a level. Weight in a distant band can pull a mark far out, and the centre too.", "Densities of states are of both spins, and are converged to about 5%, except beside narrow peaks and in dips. Those at the Fermi level are averaged over about 0.1 eV, so beside a steep edge they take in its tail.", "The rest of the states lies in shells that aren't named, such as most elements' outer s, or in no orbital, as between the atoms. Most metals' empty p shells aren't projected on, so their neighbours' counts and shares take in part of that weight.", "The remaining notes are on the crystal's structure and ground state.", "r²SCAN can give a metal moments that are too large, or that the real one lacks, and can choose the wrong order."], "values": {"filled_shells": {"Mn 3d": {"electrons_per_atom": 5.5, "centre_eV": -2.69, "lower_mark_eV": -4.7, "upper_mark_eV": -0.9}, "Fe 3d": {"electrons_per_atom": 6.4, "centre_eV": -3.94, "lower_mark_eV": -5.5, "upper_mark_eV": -1.5}, "Rh 4d": {"electrons_per_atom": 8.4, "centre_eV": -2.86, "lower_mark_eV": -5.1, "upper_mark_eV": -1.1}, "Ga 4s": {"electrons_per_atom": 1.2, "centre_eV": -7.49, "lower_mark_eV": -9.0, "upper_mark_eV": -2.5}, "Ga 4p": {"electrons_per_atom": 2.3, "centre_eV": -4.03, "lower_mark_eV": -6.2, "upper_mark_eV": -1.3}}, "states_at_the_fermi_level_per_eV_per_atom": 0.12, "mean_states_per_eV_per_atom_in_ranges_from_the_fermi_level": {"−1.5 to 0 eV": 0.71, "−0.3 to 0 eV": 0.15, "0 to 0.3 eV": 0.099, "0 to 1.5 eV": 0.6}, "shares_at_the_fermi_level_percent": {"Rh 4d": 43, "Ga 4p": 18, "Mn 3d": 14, "Fe 3d": 10, "Ga 4s": 3, "the rest": 12}, "states_at_the_fermi_level_per_eV_per_atom_of_its_element": {"Mn 3d": 0.14, "Fe 3d": 0.099, "Rh 4d": 0.11, "Ga 4s": 0.014, "Ga 4p": 0.087}}, "structure": {"cell": {"a": 4.244, "c": 6.006}, "sites": [["Mn", "1a", 0, 0, 0], ["Fe", "1d", 0.5, 0.5, 0.5], ["Rh", "4i", 0, 0.5, 0.2544], ["Ga", "1b", 0, 0, 0.5], ["Ga", "1c", 0.5, 0.5, 0]], "relaxed_in": "r²SCAN", "starting_structure": "a calculated one from the Open Quantum Materials Database"}, "ground_state": {"method": "r²SCAN", "program": "our DFT code", "energy_above_hull_meV_per_atom": 0, "magnetic_order": "ferromagnetic"}, "notes_on_the_results": {"notes": ["Within 1.5 eV of the Fermi level the density of states, per eV and atom and averaged over about 0.1 eV, is highest (1.25) at −1.30 eV. Within 1.5 eV of the Fermi level it is lowest (0.089) at +0.25 eV."]}, "run_times": {"this_property": ["Our DFT code, r²SCAN single point with density of states (8 atoms, 486 k-points, 2,816-point k-mesh for the density of states, spin-polarised): 44 s on 16 vCPUs (AMD EPYC)."]}}